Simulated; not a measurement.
{"material": "amorphous SiO₂/largely crystalline HfO₂ with an oxide layer of Al, at 3.6×10¹⁴ cations/cm²", "family": "thinner and thicker dipole layers between amorphous silica and largely crystalline hafnia", "design": {"dopant": "Al", "codopant": null, "share": 50, "cations": 4}, "added_cations_1e14_per_cm2": {"Al": 3.63}, "method": "Learned potentials made this structure. NEP89 quenched the two films, and PET-MAD relaxed them, and then, with every mass set to 25 u, melted the middle of the stack at 5000 K, held it at 3200 K for 4.5 ps, cooled it to 1400 K in 9 ps and then to 100 K, and relaxed it. r²SCAN at 500 eV (PAW, Γ point, dipole correction) then relaxed it for up to 12 steps, towards 0.12 eV/Å. Atoms tagged 0 stayed where the potentials put them, and those tagged 2 moved as one body. The undoped stacks' and crystalline oxides' values were calculated beforehand in the DFT code, with the same PAW files. A threshold shift is the vacuum step of a blank, which is the same stack with a layer of HfO₂, less this stack's. The blank's layer has as many cations as this one. What HSE06 adds to the blank is taken from a blank with eight. No cell was tested for whether bonds still join the silica to the hafnia.", "check_against_measurements": "At this dose the method failed its check. With La, Al and Y, mean shifts from the blank were 0.165 V off, where predicting no shift gives 0.166, though the three came out in the measured order. From the stack with no layer, which wasn't the check's zero, they were 0.05 V off. The measured values were interpolated or scaled from other doses, and the other elements and quantities are unchecked at this one. Measured with Al alone, in other stacks: +40 mV for each 10¹⁴/cm² (Suarez-Segovia et al., IEEE Electron Device Letters), and +0.12 V for 0.56 nm of its oxide (Zheng et al., IEEE Transactions on Electron Devices, 2022).", "limits": "There is no silicon channel, gate metal or fixed charge, and the layer was put at the interface by hand. The potentials have no explicit long-range electrostatics. PET-MAD's energies favour large dipoles more than r²SCAN's do, so it probably exaggerates differences between layers. The slab's free faces can set its gap. The melt's height is fixed by an assumed volume for each oxide, which the added thickness mostly repeats.", "note": "This is one small glass. Its step scatters from glass to glass by 0.6 to 1.2 V, depending on the layer, so only the mean of many is a prediction. A state's shares are as the DFT code divides it among the atoms, and another division would give other shares.", "zero_of_the_shifts": "The blank only adds HfO₂ to HfO₂, which should shift nothing, yet its vacuum step lies 0.21 ± 0.05 V from that of the stack with no layer, for an unknown cause. So the zero of these shifts is unsure by about that much, and those from the blank were mostly more negative than the measured ones.", "threshold_shift_of_all_cells_V": {"mean": 0.254, "standard_error": 0.081, "cells": 128, "mean_from_the_stack_with_no_layer": 0.468}, "r2SCAN": {"vacuum_step_hafnia_less_silica_eV": -1.696, "slab_gap_eV": 4.039, "highest_filled_state_shares": {"O": 0.94, "Si": 0.0, "Hf": 0.05, "Al": 0.01}, "lowest_empty_state_shares": {"O": 0.4, "Si": 0.0, "Hf": 0.6, "Al": 0.0}, "threshold_shift_V": 0.636, "largest_force_left_eV_per_angstrom": 0.106, "dopants": {"Al": {"effective_coordination_number": 4.05, "oxygen_bond_angstrom": 1.803, "share_of_its_oxygens_on_Si": 0.29, "share_of_its_oxygens_on_Hf": 0.71}}, "Si_O_Si_bridges": 41, "oxygens_on_one_Si": 14, "O_O_bonds": 0}, "structure_from_the_learned_potentials": {"cell_angstrom": [10.5, 10.5, 27.0], "elements": "O O Si O O O O Si Si O O Si O O O Si O O Si Si Si O O Si O O O Si O O Si Si O O O O O Si Si O O O Si Si O O Si O O Si O O O O O O O O O Si O Si Si O O O O Si Si O O Si Hf O O O Hf Hf O O O Hf O Hf O Hf Hf O O Hf Hf O O O O Hf O O O O Hf Hf O Hf Hf O O O O O O O O O Hf Hf Hf Hf O O O O O Hf O O Hf O O O O Hf O O O Hf Hf O O O Hf O O O O O O Al O O Al O Al Al", "tags": "1000101110101100011011011111001100111011010100010001010111100101000010001122121211112122222221222112121221121122111212221221111111121222112212211111111111", "positions_angstrom": [[10.109, 1.29, 11.592], [0.514, 7.755, 7.801], [7.578, 5.099, 5.84], [5.448, 2.96, 7.194], [9.248, 7.377, 11.299], [6.96, 9.418, 5.623], [10.433, 6.543, 15.745], [8.561, 0.838, 11.836], [2.942, 0.359, 9.332], [1.35, 4.02, 5.255], [0.598, 0.432, 15.992], [0.034, 3.964, 6.24], [1.648, 1.098, 9.977], [5.954, 7.407, 17.653], [3.249, 5.728, 5.486], [6.077, 6.374, 8.094], [7.47, 6.648, 5.266], [9.524, 6.135, 9.125], [0.79, 0.318, 11.103], [3.808, 7.034, 6.25], [4.044, 4.083, 11.207], [7.732, 1.128, 10.421], [5.039, 7.69, 5.421], [9.157, 8.875, 10.709], [10.333, 4.981, 11.31], [8.558, 9.697, 11.96], [8.218, 9.219, 9.427], [6.31, 6.147, 11.197], [6.71, 7.757, 7.527], [0.316, 5.029, 7.431], [7.955, 0.292, 9.028], [3.366, 9.831, 12.085], [4.504, 6.445, 7.624], [2.979, 3.756, 7.327], [0.156, 9.446, 10.452], [3.767, 10.118, 10.517], [7.705, 5.268, 11.079], [4.164, 3.02, 8.151], [9.129, 5.861, 10.66], [1.418, 8.559, 14.703], [4.05, 3.232, 5.003], [1.572, 6.195, 9.73], [5.555, 2.891, 5.588], [0.366, 9.403, 15.601], [9.461, 0.794, 8.434], [3.743, 1.508, 8.559], [9.966, 0.881, 6.904], [3.468, 8.287, 12.558], [0.534, 10.145, 6.592], [2.902, 4.169, 5.736], [2.411, 9.718, 8.331], [6.053, 6.498, 9.655], [6.595, 4.036, 5.076], [3.982, 3.048, 12.42], [0.008, 2.388, 6.628], [4.309, 0.196, 13.053], [6.374, 7.42, 12.128], [1.808, 10.34, 12.262], [1.133, 6.794, 12.551], [0.559, 6.25, 8.442], [9.084, 4.483, 5.674], [6.962, 8.621, 17.304], [1.488, 8.949, 7.245], [4.28, 3.754, 9.631], [8.576, 0.774, 6.094], [6.12, 1.372, 5.412], [6.996, 5.216, 7.375], [7.029, 0.372, 6.349], [1.276, 5.756, 11.307], [2.605, 8.134, 6.36], [6.599, 0.377, 7.973], [6.583, 7.89, 5.902], [1.728, 2.102, 16.112], [8.365, 6.7, 13.842], [6.545, 5.528, 21.989], [1.626, 0.28, 20.183], [4.229, 3.631, 17.947], [2.737, 9.027, 20.465], [7.781, 3.725, 16.426], [9.403, 3.778, 19.984], [6.783, 9.287, 14.362], [1.6, 5.29, 16.466], [8.092, 1.306, 13.262], [9.484, 3.74, 17.741], [4.103, 2.03, 21.953], [10.123, 7.343, 13.897], [0.15, 0.277, 21.57], [4.156, 0.281, 19.989], [9.351, 2.03, 21.944], [2.74, 2.03, 20.474], [7.987, 5.527, 20.461], [9.35, 5.533, 21.94], [6.546, 9.023, 21.99], [2.63, 6.995, 16.358], [1.294, 2.028, 21.997], [5.401, 0.274, 21.574], [4.153, 3.777, 19.99], [3.286, 9.068, 18.31], [4.296, 8.535, 15.31], [6.872, 3.775, 20.182], [6.904, 5.682, 16.365], [5.4, 7.275, 21.567], [0.262, 5.486, 18.045], [5.401, 3.776, 21.575], [7.989, 2.027, 20.467], [8.224, 5.602, 18.193], [2.966, 5.494, 18.373], [1.623, 3.778, 20.184], [8.45, 0.67, 16.259], [5.558, 2.106, 17.682], [9.4, 7.277, 19.978], [6.873, 0.276, 20.18], [5.3, 5.093, 17.25], [8.141, 9.077, 18.363], [4.979, 10.358, 14.825], [0.148, 3.778, 21.573], [4.291, 0.379, 17.884], [2.737, 5.53, 20.467], [1.292, 5.53, 21.991], [9.404, 0.282, 19.982], [7.98, 7.628, 16.419], [4.151, 7.275, 19.983], [6.546, 2.024, 21.993], [3.965, 7.238, 17.794], [5.966, 9.89, 17.106], [8.217, 2.004, 18.318], [9.663, 0.446, 17.819], [2.994, 1.927, 18.372], [1.886, 2.538, 14.252], [2.933, 3.724, 16.466], [0.261, 2.048, 17.958], [0.148, 7.277, 21.565], [0.012, 8.944, 17.182], [1.62, 7.278, 20.173], [4.103, 9.026, 21.94], [7.987, 9.026, 20.459], [3.061, 7.391, 14.29], [3.5, 0.723, 16.079], [6.871, 7.277, 20.172], [1.295, 9.024, 21.99], [9.608, 7.113, 17.702], [9.352, 9.028, 21.935], [4.101, 5.53, 21.945], [0.288, 3.709, 16.149], [6.364, 1.272, 15.222], [2.593, 5.33, 14.364], [5.072, 5.225, 11.649], [7.856, 0.217, 14.612], [5.936, 6.388, 14.823], [2.47, 4.68, 11.63], [2.732, 3.79, 13.446], [9.57, 9.242, 14.607], [7.122, 2.003, 16.706], [6.817, 7.55, 13.807]]}, "structure_after_r2SCAN": {"cell_angstrom": [10.5, 10.5, 27.0], "elements": "O O Si O O O O Si Si O O Si O O O Si O O Si Si Si O O Si O O O Si O O Si Si O O O O O Si Si O O O Si Si O O Si O O Si O O O O O O O O O Si O Si Si O O O O Si Si O O Si Hf O O O Hf Hf O O O Hf O Hf O Hf Hf O O Hf Hf O O O O Hf O O O O Hf Hf O Hf Hf O O O O O O O O O Hf Hf Hf Hf O O O O O Hf O O Hf O O O O Hf O O O Hf Hf O O O Hf O O O O O O Al O O Al O Al Al", "tags": "1000101110101100011011011111001100111011010100010001010111100101000010001122121211112122222221222112121221121122111212221221111111121222112212211111111111", "positions_angstrom": [[10.166, 1.267, 11.576], [0.514, 7.755, 7.801], [7.578, 5.099, 5.84], [5.448, 2.96, 7.194], [9.324, 7.367, 11.304], [6.96, 9.418, 5.623], [10.613, 6.42, 15.679], [8.613, 0.832, 11.808], [2.963, 0.35, 9.319], [1.35, 4.02, 5.255], [0.785, 0.303, 15.916], [0.034, 3.964, 6.24], [1.687, 1.092, 9.987], [6.173, 7.285, 17.578], [3.249, 5.728, 5.486], [6.077, 6.374, 8.094], [7.47, 6.648, 5.266], [9.537, 6.138, 9.133], [0.846, 0.289, 11.102], [3.808, 7.034, 6.25], [4.119, 4.049, 11.174], [7.761, 1.123, 10.414], [5.039, 7.69, 5.421], [9.201, 8.863, 10.696], [10.375, 4.947, 11.29], [8.602, 9.692, 11.94], [8.248, 9.207, 9.422], [6.342, 6.133, 11.192], [6.71, 7.757, 7.527], [0.316, 5.029, 7.431], [7.965, 0.281, 9.023], [3.435, 9.771, 12.013], [4.504, 6.445, 7.624], [2.979, 3.756, 7.327], [0.201, 9.427, 10.443], [3.824, 10.091, 10.457], [7.739, 5.258, 11.072], [4.164, 3.02, 8.151], [9.169, 5.848, 10.67], [1.6, 8.428, 14.636], [4.05, 3.232, 5.003], [1.606, 6.15, 9.696], [5.555, 2.891, 5.588], [0.553, 9.28, 15.517], [9.461, 0.794, 8.434], [3.743, 1.508, 8.559], [9.966, 0.881, 6.904], [3.524, 8.213, 12.421], [0.534, 10.145, 6.592], [2.902, 4.169, 5.736], [2.411, 9.718, 8.331], [6.068, 6.487, 9.656], [6.595, 4.036, 5.076], [4.109, 2.98, 12.356], [0.008, 2.388, 6.628], [4.423, 0.111, 12.964], [6.442, 7.397, 12.132], [1.887, 10.295, 12.236], [1.271, 6.695, 12.505], [0.559, 6.25, 8.442], [9.084, 4.483, 5.674], [7.173, 8.495, 17.199], [1.488, 8.949, 7.245], [4.363, 3.766, 9.6], [8.576, 0.774, 6.094], [6.12, 1.372, 5.412], [6.996, 5.216, 7.375], [7.029, 0.372, 6.349], [1.345, 5.664, 11.256], [2.605, 8.134, 6.36], [6.599, 0.377, 7.973], [6.583, 7.89, 5.902], [1.921, 1.968, 16.042], [8.499, 6.601, 13.774], [6.772, 5.384, 21.893], [1.853, 0.136, 20.087], [4.431, 3.494, 17.849], [2.964, 8.883, 20.369], [7.977, 3.597, 16.355], [9.63, 3.635, 19.889], [6.966, 9.202, 14.325], [1.816, 5.162, 16.374], [8.181, 1.3, 13.244], [9.695, 3.618, 17.648], [4.33, 1.886, 21.858], [10.255, 7.226, 13.838], [0.377, 0.133, 21.474], [4.383, 0.137, 19.893], [9.578, 1.886, 21.849], [2.967, 1.886, 20.378], [8.214, 5.384, 20.365], [9.577, 5.389, 21.845], [6.773, 8.879, 21.894], [2.893, 6.845, 16.237], [1.521, 1.884, 21.901], [5.628, 0.131, 21.478], [4.38, 3.633, 19.894], [3.515, 8.909, 18.215], [4.486, 8.417, 15.081], [7.099, 3.632, 20.086], [7.097, 5.556, 16.292], [5.627, 7.131, 21.472], [0.473, 5.361, 17.963], [5.628, 3.632, 21.479], [8.216, 1.883, 20.371], [8.435, 5.47, 18.101], [3.156, 5.342, 18.275], [1.85, 3.634, 20.088], [8.638, 0.58, 16.172], [5.76, 1.973, 17.622], [9.627, 7.133, 19.882], [7.1, 0.133, 20.084], [5.491, 4.991, 17.203], [8.342, 8.95, 18.264], [5.127, 10.258, 14.712], [0.375, 3.634, 21.477], [4.493, 0.23, 17.792], [2.964, 5.386, 20.372], [1.52, 5.387, 21.895], [9.632, 0.138, 19.886], [8.182, 7.493, 16.323], [4.378, 7.132, 19.888], [6.772, 1.88, 21.898], [4.191, 7.062, 17.706], [6.157, 9.75, 17.015], [8.424, 1.874, 18.235], [9.863, 0.321, 17.722], [3.2, 1.792, 18.278], [2.021, 2.379, 14.174], [3.154, 3.585, 16.347], [0.464, 1.92, 17.874], [0.375, 7.134, 21.469], [0.204, 8.815, 17.098], [1.847, 7.134, 20.077], [4.33, 8.882, 21.844], [8.214, 8.883, 20.364], [3.211, 7.264, 14.143], [3.68, 0.578, 16.0], [7.098, 7.133, 20.076], [1.522, 8.881, 21.894], [9.818, 6.976, 17.612], [9.579, 8.885, 21.839], [4.328, 5.387, 21.849], [0.498, 3.587, 16.077], [6.505, 1.174, 15.18], [2.698, 5.188, 14.271], [5.088, 5.233, 11.653], [7.99, 0.157, 14.551], [6.103, 6.265, 14.785], [2.516, 4.555, 11.551], [2.83, 3.652, 13.375], [9.751, 9.125, 14.533], [7.308, 1.886, 16.64], [6.955, 7.466, 13.79]]}, "run_times": ["melt and quench of 2 cells with the learned potential PET-MAD, 64 runs (154 atoms): 1,910 to 7,190 s each on 4 vCPUs (AMD EPYC, Intel Xeon).", "r²SCAN relaxation, 128 runs (154 atoms): 103 to 840 s each on 16 vCPUs (AMD EPYC, Intel Xeon).", "HSE06 single point, 4 runs (154 atoms): 361 to 595 s each on 16 vCPUs (AMD EPYC)."]}